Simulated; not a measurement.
{"formula": "C8H10Cu2I3NO2", "space_group": "P-1", "property": "effective masses", "method": {"name": "r²SCAN+rVV10 without spin–orbit coupling or phonons, as the bare bands' conductivity masses, averaged over each edge's carriers at 300 K", "program": "The DFT code and BoltzTraP2 26.3.1"}, "notes": ["A carrier's mass is the harmonic mean over directions.", "The distance to the next band is the least at one k-point, among the states within 0.1 eV of the edge.", "Spin–orbit coupling on its heavy atoms can change the masses markedly.", "Values are capped at 50 mₑ. A heavier mass is only rough, and the interpolation's noise can make it far too light.", "Coordinates of k are in the reciprocal axes of the conventional cell.", "The remaining notes are on the crystal's structure and ground state.", "r²SCAN binds monovalent Cu in halides too weakly against divalent Cu and the metal, by 0.3 to 0.5 eV for each Cu atom in our tests against measurement. So it makes the real CuCl, CuBr and CuI unstable, and halides with less Cu too stable.", "r²SCAN+rVV10 puts Cu's and Ag's filled d levels too high, so such a compound's gap is typically 0.6 to 1.1 eV too narrow, and can close."], "caution": "Some of these results are doubtful; see the notes after them.", "structure": {"cell": {"a": 8.041, "b": 8.552, "c": 10.907, "alpha": 87, "beta": 70.92, "gamma": 80}, "sites": [["N", "2i", 0.1431, 0.0159, 0.2759], ["H", "2i", 0.0787, 0.878, 0.1529], ["H", "2i", 0.1271, 0.7254, 0.4974], ["H", "2i", 0.1954, 0.1645, 0.3975], ["H", "2i", 0.2493, 0.0269, 0.7493], ["H", "2i", 0.3177, 0.4192, 0.5177], ["H", "2i", 0.2936, 0.2691, 0.6388], ["H", "2i", 0.3496, 0.8212, 0.231], ["H", "2i", 0.3721, 0.9752, 0.1136], ["H", "2i", 0.3647, 0.4473, 0.6648], ["H", "2i", 0.4105, 0.0039, 0.2628], ["Cu", "2i", 0.0708, 0.5712, 0.0617], ["Cu", "2i", 0.3633, 0.4459, 0.0659], ["C", "2i", 0.024, 0.963, 0.232], ["C", "2i", 0.0883, 0.8146, 0.5728], ["C", "2i", 0.0907, 0.1266, 0.3701], ["C", "2i", 0.1557, 0.9833, 0.7131], ["C", "2i", 0.214, 0.8718, 0.613], ["C", "2i", 0.3329, 0.9497, 0.2172], ["C", "2i", 0.3692, 0.3622, 0.5927], ["C", "2i", 0.4096, 0.8151, 0.5547], ["O", "2i", 0.4443, 0.7046, 0.4648], ["O", "2i", 0.4783, 0.1353, 0.4132], ["I", "2i", 0.1163, 0.54, 0.2902], ["I", "2i", 0.2024, 0.2553, 0.9677], ["I", "2i", 0.3509, 0.703, 0.9063]], "relaxed_in": "r²SCAN+rVV10", "starting_structure": "a measured one from the Crystallography Open Database"}, "values": {"electron_mass_mₑ": 6.0, "electron_masses_by_direction_mₑ": {"at 16° from b": 2.5, "at 19° from the normal to the bc plane": 14, "at 7° from the normal to the ab plane": 44}, "electron_density_of_states_mass_mₑ": 6.1, "effective_density_of_conduction_states_at_300_K_per_cm3": 3.7e+20, "conduction_bottom_at": "zone-boundary point k = (0.5, 0.5, 0.5)", "distance_to_the_next_conduction_band_eV": 0.05, "hole_mass_mₑ": 3.5, "hole_masses_by_direction_mₑ": {"along a": 1.2, "at 2° from the normal to the ab plane": 46, "at 2° from the normal to the ac plane": "over 50"}, "hole_density_of_states_mass_mₑ": 6.3, "effective_density_of_valence_states_at_300_K_per_cm3": 3.9e+20, "valence_top_at": "zone-boundary point k = (0, 0.5, −0.5)", "distance_to_the_next_valence_band_eV": 0.35}, "ground_state": {"method": "r²SCAN+rVV10", "program": "dft", "energy_above_hull_meV_per_atom": 177, "magnetic_order": "none"}, "notes_on_the_results": {"notes": ["Holes, whose edge lies at the zone-boundary point k = (0, 0.5, −0.5): 1.20 mₑ along a, 46.2 at 2° from the normal to the ab plane and 520 at 2° from the normal to the ac plane, with a harmonic mean of 3.50. Their density-of-states mass, with all bands and valleys, is 6.25 mₑ. At the edge's own wavevector, the next band lies 0.63 eV lower. Among the states within 0.1 eV of the edge, that vertical distance falls to about 0.35 eV.", "The gap of these bands, 0.31 eV, is well under HSE06's with spin–orbit coupling, 1.17, so their edges may be other states than the real ones, or have other shapes.", "The remaining notes are on the crystal's structure and ground state.", "Its volume ends 7% smaller than in the measured structure from which it began. The calculation leaves out thermal and zero-point expansion.", "The ground state's band edges weren't searched for again with spin–orbit coupling, so its gap with that may be too wide."], "on_the_method": {"known_error": "We have no test on bands as narrow as its electrons' and holes', whose masses depend strongly on the functional, and whose real carriers often hop as small polarons."}}, "run_times": {"this_property": ["r²SCAN+rVV10 single point with band energies, 6 runs (52 atoms, 45 k-points): from 19 s (bands at 1 k-point) to 88 s (bands at 320 k-points) on 16 vCPUs (AMD EPYC), summing to 6.4 min.", "BoltzTraP2, band interpolation and Boltzmann transport (52 atoms, 4 bands, 552 irreducible k-points): 4 s on 4 vCPUs (AMD EPYC).", "Together these used 1.7 vCPU-hours."]}}